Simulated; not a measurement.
{"formula": "BaAu3Ge", "space_group": "P4/nmm", "property": "dilute substitutional solute", "of": {"solute": "V"}, "method": {"name": "r²SCAN supercell, relaxed in a fixed cell and corrected for its strain", "program": "dft", "known_error": "In pure non-magnetic metals, plain r²SCAN missed 22 measured heats of solution by 0.13 eV on average and up to 0.5, 32 changes of volume by 0.6 Å³ and up to 3.8, with transition metals' the worst, and 18 bindings with a vacancy by 0.07 eV and up to 0.2, and all three heats at saturation were 0.3 to 0.7 eV too high; no compound was checked."}, "notes": ["One atom of V took the place of one of Au or Ge or Ba in a supercell of 60 atoms that repeats every 10.8 Å, and the atoms were relaxed in the fixed cell. Each of four unlike sites was calculated.", "An element's sites are numbered in the order in which the structure lists them.", "The values leave out spin–orbit coupling."], "structure": {"origin_choice": 2, "cell": {"a": 6.538, "c": 5.498}, "sites": [["Ba", "2a", 0.75, 0.25, 0], ["Au", "2c", 0.25, 0.25, 0.1764], ["Au", "4e", 0, 0, 0.5], ["Ge", "2c", 0.25, 0.25, 0.7145]], "relaxed_in": "r²SCAN", "starting_structure": "a calculated one from the Materials Cloud three-dimensional crystals database, as copied in the data set Massive Atomic Diversity"}, "values": {"replaces": "Au", "site": ["Au", "4e", 0, 0, 0.5], "heat_of_solution_from_its_element_eV": 0.43, "chemical_potential_of_the_replaced_atom_for_that_heat_from_its_element_eV": -0.32, "heat_of_solution_at_saturation_eV": 1.02, "change_of_volume_Å3_per_solute_atom": 1.5, "solute_moment_μB": 2.5}, "ground_state": {"method": "r²SCAN", "program": "dft", "energy_above_hull_meV_per_atom": 0, "magnetic_order": "none"}, "notes_on_the_results": {"notes": ["Its heat of solution on Au2 is 0.43 eV, counted from bcc V (space group Im-3m). That is for the growth of the host that favours the solute most, with a chemical potential, counted from the element at 0 K, of −0.32 eV for Au, in equilibrium with solid BaAu₂ from the Materials Project and solid Ba₂AuGe₃ from OQMD. The heat would be 0.70 eV on Ge, 1.15 eV on Au1 and 1.16 eV on Ba, in the growth that favours each. So those differences needn't be site preferences. The V prefers the site of Au2 to that of Ge by 0.43 eV where the host is grown poorest in Au, the site of Au2 to that of Ge by 0.11 eV where it is poorest in Ge, and the site of Au2 to that of Ge by 0.22 eV where it is poorest in Ba. At saturation the heat on Au2 is 1.02 eV, with chemical potentials, counted from the elements at 0 K, of −0.59 eV for V and −0.32 eV for Au, in equilibrium with solid V₅Ge₃ from the Materials Project, solid BaAu₂ from the Materials Project and solid Ba₂AuGe₃ from OQMD. That heat depends on how stable solid Ba₂AuGe₃ really is, for which only a predicted structure was used. The higher the heat at saturation, the less dissolves.", "With the V on Au2, relaxing moves the nearest atoms: 2 Ge by 0.06 Å outwards; 2 Au by 0.09 Å inwards. The V stays on the site, and as nearest neighbours has 2 Ge at 2.65 Å and 6 Au at 2.82 to 2.93 Å. By the cell's stress and the host's bulk modulus, each atom of V would swell the crystal by 1.5 Å³, or 6% of a mean atom's volume. The V has a moment of 2.53 μB. A real solute's may fluctuate or be screened, which this calculation can't show, and its size and heat depend on it. The cell has a net moment of 3.32 μB, along the solute's.", "On Ge the V would change the volume by +5.3 Å³, has a moment of 2.06 μB, and has 6 Au at 2.53 to 2.70 Å. On Au1 it would change the volume by −0.5 Å³, has a moment of 2.58 μB, and has 2 Ge at 2.59 to 2.64 Å and 4 Au at 2.74 Å. On Ba it would change the volume by −10.0 Å³, ends 0.88 Å off the site, has a moment of 2.57 μB, and has 6 Au at 2.66 to 2.92 Å and 1 Ge at 2.80 Å.", "No site between the atoms was calculated. Each cell was relaxed again after the V had been pushed 0.3 Å off its place, so that no symmetry could hold it. That gained no more than 0.02 eV. A lower form may still have been missed. Zero-point motion and the entropy of vibrations are left out."]}, "run_times": {"this_property": ["Choice of a supercell: 3 s on 16 vCPUs (AMD EPYC).", "r²SCAN single point, 11 runs: from 57 s (10 atoms, 720 k-points) to 12 min (60 atoms, 120 k-points, spin-polarised) on 16 vCPUs (AMD EPYC), summing to 50 min.", "r²SCAN relaxation in a fixed cell, 16 runs (60 atoms, 12 k-points): from 57 s (4 steps) to 5.8 min (spin-polarised, 9 steps) on 16 vCPUs (AMD EPYC), summing to 42 min.", "Together these used 25 vCPU-hours.", "Its runs, timed or not, include those on the perfect crystal, but not any shared ones behind its elements' energies and its competing phases."]}}